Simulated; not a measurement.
{"formula": "K3TlCu2F9", "space_group": "C2", "property": "electric field gradients and quadrupole couplings", "method": {"name": "r²SCAN+U (U = 3 eV on Cu)", "program": "dft", "known_error": "In our tests on 74 crystals, none a known magnet or with a U, 83 quadrupole couplings lay typically 10% from the measured ones, but small ones can be far off, and in four salts with nearly degenerate d orbitals Fe's Mössbauer splittings were mostly 1.6 to 3 times too large."}, "notes": ["The gradients are for atoms at rest. Vzz is the tensor's principal value of largest size. A coupling is the size of eQVzz/h, for the isotope's tabulated quadrupole moment Q (Stone, IAEA, INDC(NDS)-0833, 2021). A site's number counts its element's sites in the structure's order.", "Spin–orbit coupling is left out, which can move the gradients at and beside Tl. In our tests it moved some heavy elements' by next to nothing, and Bi's in Bi₂Se₃ by over half.", "We haven't compared a gradient at Tl with measurement, so the known error doesn't cover it.", "The gradients are those of the magnetic state, whose order, uneven filling of the orbitals or slight distortion can give a site a gradient or an asymmetry that the structure's symmetry forbids. Where it makes a site's atoms differ, the largest is given. An NQR line leaves out the hyperfine field of that order, which would split it.", "The remaining notes are on the crystal's structure and ground state.", "In our tests on five chlorides and bromides, the gap in r²SCAN with a U was up to 1.5 eV too narrow. We have tested no fluoride, whose gap may be several eV too narrow.", "r²SCAN+U can choose the wrong magnetic order, or give one to a crystal that really has none.", "Where Cu is beyond divalent, the gap and the moments can be false: r²SCAN with a U gave both to LaCuO₃, whose films are paramagnetic metals (Wang et al., arXiv:2504.07369, 2025).", "With a U, an order of the d orbitals can distort a crystal far more than it really does."], "caution": "Some of these results are doubtful; see the notes after them.", "structure": {"cell": {"a": 9.968, "b": 5.971, "c": 7.626, "beta": 91.75}, "sites": [["K", "2a", 0, 0, 0], ["K", "4c", 0.1645, 0.4896, 0.7028], ["Tl", "2b", 0, 0.9849, 0.5], ["Cu", "4c", 0.1661, 0.4959, 0.1531], ["F", "2a", 0, 0.4654, 0], ["F", "4c", 0.0829, 0.7296, 0.2794], ["F", "4c", 0.107, 0.2575, 0.3527], ["F", "4c", 0.1663, 0.0408, 0.7131], ["F", "4c", 0.2494, 0.2662, 0.0241]], "relaxed_in": "r²SCAN+U (U = 3 eV on Cu)", "starting_structure": "a calculated one from the Alexandria database"}, "values": {"sites": {"K1": {"Vzz_1e21_V_per_m2": -0.94, "asymmetry": 0.84, "isotope": "39K", "quadrupole_coupling_size_MHz": 1.38, "highest_NQR_line_MHz": 0.764}, "K2": {"Vzz_1e21_V_per_m2": -1.15, "asymmetry": 0.59, "isotope": "39K", "quadrupole_coupling_size_MHz": 1.68, "highest_NQR_line_MHz": 0.888}, "Tl": {"Vzz_1e21_V_per_m2": 5.62, "asymmetry": 0.35}, "Cu": {"Vzz_1e21_V_per_m2": -21.5, "asymmetry": 0.68, "Vzz_axis": "at 89° to its shortest bond (to F)", "isotope": "63Cu", "quadrupole_coupling_size_MHz": 114, "highest_NQR_line_MHz": 61.5}, "F1": {"Vzz_1e21_V_per_m2": 11.7, "asymmetry": 0.02}, "F2": {"Vzz_1e21_V_per_m2": 11.8, "asymmetry": 0.05}, "F3": {"Vzz_1e21_V_per_m2": 8.59, "asymmetry": 0.02}, "F4": {"Vzz_1e21_V_per_m2": 11.3, "asymmetry": 0.12}, "F5": {"Vzz_1e21_V_per_m2": 10.3, "asymmetry": 0.1}}}, "ground_state": {"method": "r²SCAN+U", "program": "dft", "energy_above_hull_meV_per_atom": 81, "magnetic_order": "antiferromagnetic"}, "notes_on_the_results": {"notes": ["By Löwdin's projections, Cu's d orbitals hold 9.19 electrons, and dxy + dx²−y² − (dxz + dyz)/2 − dz² is −0.69, with z along the axis of Vzz. These counts move charge from anions to cations, so they compare only between sites with like neighbours, and to about 0.03 electron. A positive imbalance makes Vzz more positive, but uneven p orbitals, which aren't counted, often outweigh it.", "Where the asymmetry is near 1, Vzz's sign and axis say little.", "The remaining notes are on the crystal's structure and ground state.", "The crystal's relaxation began in space group P-3m1 with 15 atoms in the primitive cell, and didn't keep that symmetry.", "The electrons with a U may settle in several states, and this is the lowest that a search found in this cell."]}, "run_times": {"this_property": ["r²SCAN+U single point with electric field gradients (30 atoms, 240 k-points, spin-polarised): 3.7 min on 16 vCPUs (Intel Xeon).", "r²SCAN+U single point (30 atoms, 240 k-points, spin-polarised): 5.3 min on 16 vCPUs (Intel Xeon).", "Together these used 2.4 vCPU-hours."]}}